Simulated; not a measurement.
{"formula": "Mg3CdTe4", "space_group": "P-4m2", "property": "electric field gradients and quadrupole couplings", "method": {"name": "r²SCAN+rVV10", "program": "dft", "known_error": "In our tests on 74 crystals, 83 quadrupole couplings of various elements lay typically 10% from the measured ones, and within 25% four times in five, though small ones can be far off."}, "notes": ["The gradients are for atoms at rest. Vzz is the tensor's principal value of largest size. A coupling is the size of eQVzz/h, for the isotope's tabulated quadrupole moment Q (Stone, IAEA, INDC(NDS)-0833, 2021). A site's number counts its element's sites in the structure's order.", "Spin–orbit coupling is left out, which can move the gradients at and beside Te. In our tests it moved some heavy elements' by next to nothing, and Bi's in Bi₂Se₃ by over half.", "The remaining notes are on the crystal's structure and ground state.", "The gap in r²SCAN+rVV10 is typically 20 to 30% too narrow, by our tests.", "With spin–orbit coupling a gap in r²SCAN+rVV10 is usually too narrow, so it needn't be nearer the real one than the gap without."], "caution": "Some of these results are doubtful; see the notes after them.", "values": {"sites": {"Mg1": {"Vzz_1e21_V_per_m2": 0.043, "asymmetry": 0.0, "Vzz_axis": "along c", "isotope": "25Mg", "quadrupole_coupling_size_MHz": 0.209, "highest_NQR_line_MHz": 0.063}, "Mg2": {"Vzz_1e21_V_per_m2": -0.062, "asymmetry": 0.62, "Vzz_axis": "at right angles to c", "isotope": "25Mg", "quadrupole_coupling_size_MHz": 0.299, "highest_NQR_line_MHz": 0.084}, "Cd": {"Vzz_1e21_V_per_m2": -0.67, "asymmetry": 0.0}, "Te1": {"Vzz_1e21_V_per_m2": -0.32, "asymmetry": 0.76}, "Te2": {"Vzz_1e21_V_per_m2": -9.66, "asymmetry": 0.85}}}, "structure": {"cell": {"a": 4.57, "c": 12.902}, "sites": [["Mg", "1a", 0, 0, 0], ["Mg", "2f", 0.5, 0.5, 0.2482], ["Cd", "1d", 0, 0, 0.5], ["Te", "2g", 0, 0.5, 0.1242], ["Te", "2g", 0, 0.5, 0.6286]], "relaxed_in": "r²SCAN+rVV10", "starting_structure": "a calculated one, made by putting other elements into a structure from the Materials Project or the Crystallography Open Database and relaxing it with the learned potential PET-OMat"}, "ground_state": {"method": "r²SCAN+rVV10", "program": "dft", "energy_above_hull_meV_per_atom": 2, "magnetic_order": "none"}, "notes_on_the_results": {"notes": ["Where the asymmetry is near 1, Vzz's sign and axis say little."]}, "run_times": {"this_property": ["r²SCAN+rVV10 single point with electric field gradients (8 atoms, 128 k-points): 22 s on 4 vCPUs (Intel Xeon)."]}}